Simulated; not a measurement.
{"formula": "CsHI3", "space_group": "P-1", "property": "orbital make-up of the electronic states", "method": {"name": "r²SCAN+rVV10, with Löwdin's projections of the states", "program": "our DFT code", "known_error": "In our tests on 61 crystals, our DFT code and VASP agreed within 0.05 eV on a centre and 1 point on a share nine times in ten, but another choice of orbitals often changes a share by 10 to 60% of itself, and typically moves a centre by 0.1 eV, or by 0.3 for an early metal's d and 0.7 for a metal's p."}, "notes": ["Our DFT code projects the states on free atoms' orbitals, made orthogonal by Löwdin's method, and our own script averages over energy, so counts and shares are approximate.", "A shell's centre is the mean energy of the middle 80% of its filled states, over all its element's atoms, and its marks are the means around their 10% and 90% points. Its count includes its share of the bonds, so a formally empty shell has one too.", "Energies are from the valence-band top, and states are counted down to −12 eV, or −17 for Cs 5p and I 5p. A shell may have gaps between its marks, so its centre is a mean and needn't be a level. Weight in a distant band can pull a mark far out, and the centre too.", "The shares of the highest filled and the lowest empty state are means over any states that are degenerate with them. Those within 0.3 eV can differ, since a flatter band nearby can outweigh that state.", "The rest of the states lies in shells that aren't named, such as most elements' outer s, or in no orbital, as between the atoms. Most metals' empty p shells aren't projected on, so their neighbours' counts and shares take in part of that weight.", "The empty d shell of Cs isn't projected on, so the other atoms' shares take in part of that weight.", "These states are calculated without spin–orbit coupling, which would split Cs 5p and I 5p.", "The remaining notes are on the crystal's structure and ground state.", "The gap of a halide in r²SCAN+rVV10 is typically 25 to 35% too narrow, by our tests.", "With spin–orbit coupling a gap in r²SCAN+rVV10 is usually too narrow, so it needn't be nearer the real one than the gap without."], "caution": "The crystal's structure or ground state is in some doubt; see the notes after the results.", "structure": {"cell": {"a": 7.215, "b": 6.552, "c": 9.259, "alpha": 90.49, "beta": 94.84, "gamma": 111.22}, "sites": [["Cs", "2i", 0.1413, 0.3098, 0.2815], ["H", "2i", -0.035, 0.2437, 0.8432], ["I", "2i", 0.2414, 0.8372, 0.0548], ["I", "2i", 0.2103, 0.3212, 0.7111], ["I", "2i", 0.3972, 0.7997, 0.5635]], "relaxed_in": "r²SCAN+rVV10", "starting_structure": "a calculated one from the Alexandria database"}, "values": {"filled_shells": {"Cs 5p": {"electrons_per_atom": 6.0, "centre_eV": -7.44, "lower_mark_eV": -7.5, "upper_mark_eV": -7.4}, "H 1s": {"electrons_per_atom": 0.7, "centre_eV": -4.67, "lower_mark_eV": -4.9, "upper_mark_eV": -4.0}, "I 5p": {"electrons_per_atom": 5.3, "centre_eV": -1.34, "lower_mark_eV": -3.9, "upper_mark_eV": -0.3}}, "shares_within_0.3_eV_of_the_valence_band_top_percent": {"I 5p": 98, "the rest": 2}, "shares_within_0.3_eV_of_the_conduction_band_bottom_percent": {"I 5p": 93, "H 1s": 1, "the rest": 6}, "shares_of_the_highest_filled_state_percent": {"I 5p": 98, "the rest": 2}, "shares_of_the_lowest_empty_state_percent": {"I 5p": 93, "H 1s": 1, "the rest": 6}}, "ground_state": {"method": "r²SCAN+rVV10", "program": "our DFT code", "energy_above_hull_meV_per_atom": 37, "magnetic_order": "none"}, "notes_on_the_results": {"notes": ["The highest energy at which Cs 5p holds most of the states is −7.35 eV, and the next band begins 2.40 eV above that.", "The remaining notes are on the crystal's structure and ground state.", "The crystal's relaxation moved far from the starting structure."]}, "run_times": {"this_property": ["Our DFT code, r²SCAN+rVV10 single point with density of states (10 atoms, 48 k-points, 486-point k-mesh for the density of states): 57 s on 16 vCPUs (Intel Xeon)."]}}